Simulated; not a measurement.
{"formula": "Ba5Ti4MoO15", "space_group": "Cmmm", "property": "electric field gradients and quadrupole couplings", "method": {"name": "r²SCAN+U (U = 1.4 eV on Ti and 2.7 eV on Mo)", "program": "dft", "known_error": "In our tests on 74 crystals, none a known magnet or with a U, 83 quadrupole couplings lay typically 10% from the measured ones, but small ones can be far off, and in four salts with nearly degenerate d orbitals Fe's Mössbauer splittings were mostly 1.6 to 3 times too large."}, "notes": ["The gradients are for atoms at rest. Vzz is the tensor's principal value of largest size. A coupling is the size of eQVzz/h, for the isotope's tabulated quadrupole moment Q (Stone, IAEA, INDC(NDS)-0833, 2021). A site's number counts its element's sites in the structure's order.", "The gradients are those of the magnetic state, whose order, uneven filling of the orbitals or slight distortion can give a site a gradient or an asymmetry that the structure's symmetry forbids. Where it makes a site's atoms differ, the largest is given. An NQR line leaves out the hyperfine field of that order, which would split it.", "The remaining notes are on the crystal's structure and ground state.", "r²SCAN+U can choose the wrong magnetic order, or give one to a crystal that really has none."], "caution": "Some of these results are doubtful; see the notes after them.", "values": {"sites": {"Ba1": {"Vzz_1e21_V_per_m2": 3.31, "asymmetry": 0.16, "isotope": "137Ba", "quadrupole_coupling_size_MHz": 18.9, "highest_NQR_line_MHz": 9.49}, "Ba2": {"Vzz_1e21_V_per_m2": 0.4, "asymmetry": 0.2, "isotope": "137Ba", "quadrupole_coupling_size_MHz": 2.27, "highest_NQR_line_MHz": 1.14}, "Ba3": {"Vzz_1e21_V_per_m2": 2.04, "asymmetry": 0.16, "isotope": "137Ba", "quadrupole_coupling_size_MHz": 11.7, "highest_NQR_line_MHz": 5.86}, "Ti1": {"Vzz_1e21_V_per_m2": -0.18, "asymmetry": 0.3, "Vzz_axis": "along c (towards a neighbouring O)", "isotope": "49Ti", "quadrupole_coupling_size_MHz": 1.06, "highest_NQR_line_MHz": 0.225}, "Ti2": {"Vzz_1e21_V_per_m2": 0.23, "asymmetry": 0.68, "Vzz_axis": "along b", "isotope": "49Ti", "quadrupole_coupling_size_MHz": 1.36, "highest_NQR_line_MHz": 0.278}, "Mo": {"Vzz_1e21_V_per_m2": null}, "O1": {"Vzz_1e21_V_per_m2": 2.6, "asymmetry": 0.29, "isotope": "17O", "quadrupole_coupling_size_MHz": 1.61, "highest_NQR_line_MHz": 0.475}, "O2": {"Vzz_1e21_V_per_m2": 3.36, "asymmetry": 0.01, "isotope": "17O", "quadrupole_coupling_size_MHz": 2.08, "highest_NQR_line_MHz": 0.625}, "O3": {"Vzz_1e21_V_per_m2": 2.96, "asymmetry": 0.01, "isotope": "17O", "quadrupole_coupling_size_MHz": 1.83, "highest_NQR_line_MHz": 0.55}, "O4": {"Vzz_1e21_V_per_m2": 3.21, "asymmetry": 0.04, "isotope": "17O", "quadrupole_coupling_size_MHz": 1.99, "highest_NQR_line_MHz": 0.596}, "O5": {"Vzz_1e21_V_per_m2": 4.38, "asymmetry": 0.38, "isotope": "17O", "quadrupole_coupling_size_MHz": 2.71, "highest_NQR_line_MHz": 0.791}, "O6": {"Vzz_1e21_V_per_m2": 3.37, "asymmetry": 0.02, "isotope": "17O", "quadrupole_coupling_size_MHz": 2.08, "highest_NQR_line_MHz": 0.625}}}, "structure": {"cell": {"a": 5.692, "b": 28.443, "c": 3.992}, "sites": [["Ba", "2a", 0, 0, 0], ["Ba", "4i", 0, 0.2003, 0], ["Ba", "4i", 0, 0.398, 0], ["Ti", "4j", 0, 0.1006, 0.5], ["Ti", "4j", 0, 0.2996, 0.5], ["Mo", "2c", 0.5, 0, 0.5], ["O", "2b", 0.5, 0, 0], ["O", "4f", 0.25, 0.25, 0.5], ["O", "4i", 0, 0.1008, 0], ["O", "4i", 0, 0.2997, 0], ["O", "8q", 0.2445, 0.0514, 0.5], ["O", "8q", 0.2489, 0.3493, 0.5]], "relaxed_in": "r²SCAN+U (U = 1.4 eV on Ti and 2.7 eV on Mo)", "starting_structure": "a calculated one from the Materials Project"}, "ground_state": {"method": "r²SCAN+U", "program": "dft", "energy_above_hull_meV_per_atom": 5, "magnetic_order": "antiferromagnetic"}, "notes_on_the_results": {"notes": ["In 10²¹ V/m², Vzz comes out as +4.6 (asymmetry 0.62) at Mo. That isn't given as a value, since it changes much with the k-points.", "At Ba1, Ba2, Ba3, O1, O2, O3, O4, O5 and O6, a coarser mesh of k-points may change the gradient by up to a quarter, or by 0.04 × 10²¹ V/m² where it is small.", "The remaining notes are on the crystal's structure and ground state.", "The electrons with a U may settle in several states, and this is the lowest that a search found in this cell.", "The ground state's Fermi level lies about 0.9 eV above a gap of about 0.6 eV, with 4 electrons between them for every 50 atoms.", "The crystal comes out as a metal with its U, which suits insulators: a U favours moments, and an order of charges or orbitals that would open a gap can be missed."]}, "run_times": {"this_property": ["r²SCAN+U single point with electric field gradients, 2 runs (50 atoms, spin-polarised): 2.9 min (84 k-points) and 4.4 min (160 k-points) on 16 vCPUs (AMD EPYC)."]}}